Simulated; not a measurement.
{"formula": "V4N3", "space_group": "I4/mmm", "property": "magnetic moments under pressure", "method": {"name": "r²SCAN, from cells of slightly less and more volume with the shape and atoms relaxed, at 0 K", "program": "dft", "known_error": "In our tests of r²SCAN on three strongly magnetic metals, the net moment's fall with pressure was within 12% of the measured one in two of them, but three times too small in YFe₂, and in 29 crystals whose d ln m/d ln V was 1 or more, another meta-GGA found no magnetic order in half, and typically differed by a factor of two in the rest."}, "notes": ["The remaining notes are on the crystal's structure and ground state.", "r²SCAN can give a metal moments that are too large, or that the real one lacks, and can choose the wrong order."], "caution": "Some of these results are doubtful; see the notes after them.", "values": {"log_moment_slope_with_log_volume": 4.94, "hydrostatic_bulk_modulus_GPa": 265}, "structure": {"cell": {"a": 4.077, "c": 7.975}, "sites": [["V", "4c", 0, 0.5, 0], ["V", "4e", 0, 0, 0.2549], ["N", "2a", 0, 0, 0], ["N", "4d", 0, 0.5, 0.25]], "relaxed_in": "r²SCAN", "starting_structure": "a calculated one from the Materials Project"}, "ground_state": {"method": "r²SCAN", "program": "dft", "energy_above_hull_meV_per_atom": 93, "magnetic_order": "antiferromagnetic"}, "notes_on_the_results": {"notes": ["With 2% less and more volume (steps of 0.02 in ln V), and the shape and atoms relaxed, in the same magnetic order, the pressure changes by +5.54 and −5.07 GPa, which is a bulk modulus of 265 GPa. Each 1% of volume changes a by 0.33% and c by 0.34%.", "The integral of the spin density's size, which is 0.35 μB per atom, changes by −10.34% when squeezed and by +9.42% when stretched, so d ln m/d ln V is 4.94.", "Its elastic constants didn't settle whether the structure is mechanically stable, and these results are for it with its symmetry kept.", "The remaining notes are on the crystal's structure and ground state.", "Learned potentials relaxed some other structures of this formula and put them higher, and DFT didn't calculate them, so one may still be lower."]}, "run_times": {"this_property": ["r²SCAN relaxation in a fixed cell, 6 runs (14 atoms, 700 k-points, spin-polarised): from 20 s (1 step) to 40 s (3 steps) on 16 vCPUs (AMD EPYC), summing to 2.9 min."]}}